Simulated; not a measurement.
{"formula": "KCuAuBr6", "space_group": "P1", "property": "magnetic ground state among collinear orders", "method": {"name": "r²SCAN+U+rVV10 (U = 3 eV on Cu)", "program": "dft", "known_error": "It can choose the wrong order, or give one to a crystal that really has none, and on three antiferromagnets of divalent Cu in our tests, r²SCAN with a U made the strongest coupling 1.3 to 1.9 times the measured one. Its competing phases and elements may have used any of our builds. Put on one zero, their energies agreed within 0.13 meV per atom in nine of ten, but about one magnetic run in fifty ended in another state."}, "notes": ["The moments are spins alone, and a site's is that within a sphere whose radius is about 0.4 of its atom's shortest bond.", "A label such as Br1 counts that element's sites, in the structure's order.", "The values with spin–orbit coupling rest on a further run, with no atom moved and the spins started along c. All the others leave it out.", "In our tests on five chlorides and bromides, the gap in r²SCAN with a U was up to 1.5 eV too narrow.", "Where Cu is beyond divalent, the gap and the moments can be false: r²SCAN with a U gave both to LaCuO₃, whose films are paramagnetic metals (Wang et al., arXiv:2504.07369, 2025)."], "caution": "Some of these results are doubtful; see the notes after them.", "values": {"magnetic_order": "antiferromagnetic", "kind_of_order_is_decided_in_this_method": false, "net_moment_μB_per_formula_unit": 0.0, "site_moments_μB": {"Cu": [0.47, -0.47], "Br1": [0.11, -0.11], "Br2": [0.07, -0.07], "Br4": [0.08, -0.08], "Br5": [0.08, -0.08]}, "with_spin_orbit": {"sizes_of_spin_moments_μB": {"Cu": 0.46}}, "without_it_on_the_same_k_points": {"sizes_of_spin_moments_μB": {"Cu": 0.47}}, "list_of_orders": [{"order": "the ground state's order (spins opposed in all of the Cu–Cu pairs at 5.23 Å, all at 6.03 Å and all at 9.34 Å)", "energy_meV_per_magnetic_atom": -0.9}, {"order": "spins opposed in all of the Cu–Cu pairs at 5.23 Å, all at 6.03 Å and none at 9.34 Å", "energy_meV_per_magnetic_atom": -0.3}, {"order": "spins opposed in all of the Cu–Cu pairs at 5.23 Å, none at 6.03 Å and none at 9.34 Å", "energy_meV_per_magnetic_atom": -0.1}, {"order": "parallel spins", "energy_meV_per_magnetic_atom": 0}]}, "structure": {"cell": {"a": 5.233, "b": 6.029, "c": 9.342, "alpha": 92.8, "beta": 91.77, "gamma": 106.66}, "sites": [["K", "1a", 0, 0, 0], ["Cu", "1a", 0.7701, 0.5227, 0.2967], ["Au", "1a", 0.43, 0.576, 0.6165], ["Br", "1a", 0.2095, 0.719, 0.2321], ["Br", "1a", 0.4193, 0.2636, 0.4328], ["Br", "1a", 0.4603, 0.8984, 0.7908], ["Br", "1a", 0.6243, 0.3391, 0.0682], ["Br", "1a", 0.8291, 0.8006, 0.4993], ["Br", "1a", 1.028, 0.3467, 0.7225]], "relaxed_in": "r²SCAN+U+rVV10 (U = 3 eV on Cu)", "starting_structure": "a calculated one from the Alexandria database"}, "ground_state": {"method": "r²SCAN+U+rVV10", "program": "dft", "energy_above_hull_meV_per_atom": 73}, "notes_on_the_results": {"notes": ["By their coarse meshes of k-points, the list's energies can be several meV off.", "The crystal's relaxation moved far from the starting structure.", "Started from a learned potential's guess instead, DFT relaxes the crystal into another form, with space group P1 and 30.35 Å³ per atom, which is 21 meV per atom lower, and which the energy above the hull doesn't count. That form is antiferromagnetic, with moments of up to 0.45 μB within atomic spheres.", "The magnetic order is undecided, since the lowest states are too close to rank with confidence. One of them has a net moment of 1.0 μB per formula unit, and the values are for another. Spins are opposed in all of the Cu–Cu pairs at 5.23 Å and in all at 6.03 Å. The spins form alternating (1 −1 1) layers, 4.0 Å apart.", "This is the lowest state found from 13 collinear starts. The list's distances and energies, per Cu, are from rougher runs with fewer k-points, on the structure relaxed from parallel spins. With the full k-points, and relaxed only where that promised a gain, this state lies 0.9 meV per Cu below parallel spins. Relaxing this order promised next to no gain, so its structure is the one to which the parallel start relaxed. The gap depends on the order: in r²SCAN+U+rVV10 and on the same k-points, another state, with a net moment of 1.0 μB per formula unit, has a gap that is 0.10 eV narrower. The list leaves out further states, from +0.2 up.", "The electrons with a U may settle in several states, and this is the lowest that a search found in this cell."]}}